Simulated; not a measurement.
{"formula": "K2TlNpF8", "space_group": "I-4m2", "property": "relaxed structure and formation energy", "method": {"name": "r²SCAN", "program": "dft", "known_error": "On compounds of Pa to Cm in our tests, with or without rVV10, it missed over 50 measured formation enthalpies by 0.07 to 0.08 eV per atom and 147 volumes by 2.2% on average."}, "notes": ["A learned potential took the relaxation's first steps, and DFT finished it. No distortion of lower symmetry was looked for, except any that an order of spins or orbitals brings, so the crystal may be unstable against one.", "The values with spin–orbit coupling rest on a further run, with no atom moved and the spins started along c. All the others leave it out. With Pa to Cm we haven't tested the coupling's effect on the formation energy against measurement, and it can differ much between functionals and between programs.", "The hull is built from a list of measured and predicted phases of these elements, in the same method. Most of those were relaxed by a learned potential and then loosely by DFT, which in a few left the potential's cell as it was.", "In our tests the cohesive energies of Th to Cm missed by up to 1 eV per atom.", "Without spin–orbit coupling, which lowers free atoms of Tl, Pb, Bi and Po, the cohesive energy is too high.", "A label such as K1 counts that element's sites, in the structure's order.", "The formation energy is relative to bcc K, hcp Tl, α-Np and F₂ molecules.", "Our list of phases has no other structure of this formula, so none was compared.", "A partly filled 5f shell has several states in r²SCAN, and a calculation can end in one that is up to 0.1 eV per atom above the lowest, with another gap and another ranking of the magnetic orders.", "The moments on neptunium are the spins alone, without the orbital moment, which opposes the spin and is usually as large or larger. The real moments on neptunium, and their order, may be quite different, or they may vanish.", "Neptunium has no stable isotope, so this crystal is radioactive.", "r²SCAN can choose the wrong magnetic order, or give one to a crystal that really has none."], "caution": "Some of these results are doubtful; see the notes after them.", "values": {"formation_energy_eV_per_atom": -3.205, "energy_above_hull_meV_per_atom": 49, "cohesive_energy_eV_per_atom": 4.47, "band_gap_eV": 0.65, "gap_is_direct": false, "least_direct_gap_eV": 0.7, "density_g_per_cm3": 5.28, "volume_Å3_per_atom": 17.59, "magnetic_order": "ferromagnetic", "kind_of_order_is_decided_in_this_method": false, "net_moment_μB_per_formula_unit": 2.0, "formation_energy_with_spin_orbit_eV_per_atom": -3.202, "band_gap_with_spin_orbit_eV": 0.59, "dimensions_of_bonding": 3, "is_polar": false, "nearest_neighbours_Å": {"Np–F": 2.2, "K–F": 2.72, "Tl–F": 2.75}, "neighbours": {"K1": "8 F at 2.72 Å [distorted KF₈ cube]", "K2": "8 F at 2.72 Å [distorted KF₈ cube]", "Tl": "8 F at 2.75 Å [distorted TlF₈ cube]", "Np": "8 F at 2.20 Å [NpF₈ cube]", "F": "1 Np at 2.20 Å, 2 K at 2.72 Å and 1 Tl at 2.75 Å"}, "lowest_mixture_of_other_formulas": [{"formula": "K7Np6F31", "space_group": "R3", "share_of_atoms": 0.367, "formation_energy_eV_per_atom": -3.788, "structure_is_by_analogy": true}, {"formula": "K2NpF6", "space_group": "Immm", "share_of_atoms": 0.3, "formation_energy_eV_per_atom": -3.66, "structure_is_by_analogy": true}, {"formula": "Tl3F5", "space_group": "Pnma", "share_of_atoms": 0.167, "formation_energy_eV_per_atom": -2.007, "structure_is_from": "Alexandria"}, {"formula": "K2TlF5", "space_group": "Pnma", "share_of_atoms": 0.167, "formation_energy_eV_per_atom": -2.596, "structure_is_from": "Alexandria"}], "energy_above_that_mixture_meV_per_atom": 49}, "structure": {"cell": {"a": 5.945, "c": 11.947}, "sites": [["K", "2a", 0, 0, 0], ["K", "2c", 0, 0.5, 0.25], ["Tl", "2b", 0, 0, 0.5], ["Np", "2d", 0, 0.5, 0.75], ["F", "16j", 0.2118, 0.2842, 0.8555]], "relaxed_in": "r²SCAN", "before_relaxation": {"source": "a calculated one from the Alexandria database", "space_group": "I-4m2", "cell": {"a": 6.033, "c": 12.137}, "sites": [["K", "2a", 0, 0, 0], ["K", "2c", 0, 0.5, 0.25], ["Tl", "2b", 0, 0, 0.5], ["Np", "2d", 0, 0.5, 0.75], ["F", "16j", 0.2101, 0.2864, 0.8552]]}}, "notes_on_the_results": {"notes": ["The lowest orders that were compared lie within 1 meV per magnetic atom of each other, so in this method the crystal would order only below about 10 K, if at all, unless other pairs of spins couple more strongly.", "Through its 8 F, Tl shares edges with 4 Np. Through its 8 F, Np shares edges with 4 Tl. That count leaves out K.", "The magnetic order is undecided, since the lowest states are too close to rank with confidence.", "The gap depends on the order: in r²SCAN and on the same k-points, another state, with opposed spins and no net moment, has a gap that is 0.13 eV wider.", "The band gap is indirect, from the zone-boundary point k = (0.5, 0.5, 0) to the zone-boundary point k = (0, 0, 1). Both edges of the gap belong to the majority spin. The least direct gap within one spin lies at the zone-boundary point k = (0.5, 0.5, 0). r²SCAN puts the filled 5f levels of neptunium too high and the empty ones too low, so the real gap may be much wider than r²SCAN's, as it was by 1.5 to 2 eV in our tests of three dioxides. Here k is in the reciprocal axes of the conventional cell.", "Spin–orbit coupling changes the gap by at most a third, and on average narrows the direct gaps by under a third of the least one, so the bands are taken not to be inverted by it."]}, "run_times": {"relaxation_and_ground_state": ["The learned potential PET-OMat, first guess at the structure, which DFT may not use (12 atoms): 12 s on 4 vCPUs (AMD EPYC).", "r²SCAN single point, 8 runs: from 7 s (12 atoms, 75 k-points, light settings) to 35 s (12 atoms, 256 k-points, spin-polarised) on 4 vCPUs (AMD EPYC), summing to 2.1 min.", "r²SCAN single point, 6 runs (spin-polarised): from 14 s (12 atoms, 75 k-points) to 2.4 min (24 atoms, 54 k-points, light settings) on 16 vCPUs, summing to 4.7 min.", "r²SCAN relaxation, 3 runs (spin-polarised): from 25 s (12 atoms, 200 k-points, 2 steps) to 79 s (12 atoms, 5×5×5 k-mesh, 9 steps) on 16 vCPUs (Intel Xeon), summing to 3.0 min.", "r²SCAN single point with band energies (12 atoms, 200 k-points, bands at 71 k-points, spin-polarised): 14 s on 16 vCPUs (AMD EPYC).", "r²SCAN single point with band energies, 2 runs (12 atoms, spin-polarised): 23 s (75 k-points, bands at 15 k-points) and 32 s (200 k-points, bands at 7 k-points) on 4 vCPUs (AMD EPYC).", "r²SCAN+SOC single point with band energies, 2 runs (12 atoms, 75 k-points): 26 s (bands at 15 k-points) and 55 s (with a search for the band edges over many further k-points) on 16 vCPUs (AMD EPYC).", "Together these used 2.7 vCPU-hours."]}}